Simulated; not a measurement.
{"material": "amorphous La₀.₉Si₀.₁O₁.₅₅ on GaAs", "family": "amorphous insulators on silicon, germanium and other cubic channels", "design": {"channel": "GaAs", "host": "La", "guest": "Si", "share": 0.1, "nitrogen": 0}, "what": "one periodic stack of amorphous La₀.₉Si₀.₁O₁.₅₅ and GaAs(001), with two interfaces", "formula": "Ga48La42As40O85Si5", "method": "A stack is periodic, with two abrupt interfaces on GaAs(001), and has no native oxide, interlayer, hydrogen or fixed charge. Both of the channel's faces end in Ga. The insulator has just enough extra anions to take the electrons of the faces' cut bonds. The insulator was melted and quenched between the faces by the learned potential PET-MAD, with every mass set to 25 u, under restraints that keep the channel whole, its back bonds free of anions, the anions apart and the film unpolarised. Then r²SCAN relaxed it for up to about eight steps at one k-point, with the channel's inner planes held, and lined up the two sides by the potentials at their atoms. The insulator's edges are medians over 6 cells of the glass alone, which PET-MAD quenched and r²SCAN relaxed. They are from PBE0 with 1/ε∞ of exact exchange, in one snapshot of PET-MAD's zero-point and 300 K vibrations. The channel's edges are HSE06's at r²SCAN's lattice, with the valence edge raised as spin–orbit coupling raises r²SCAN's. The code is our DFT code, but for the channel's lattice and spin–orbit shift and the glass's ε∞, which are VASP's.", "check_against_measurements": {"summary": "This method failed its check, against internal photoemission from one group on 12 channels and photoemission from seven groups on silicon. Between channels, a change in the insulator's conduction edge over the channel's valence edge was 0.68 eV off (root mean square), where 0.5 was allowed and predicting no change gives 0.70. A change of insulator was 0.69 eV off for electrons, against 0.64, and 0.87 for holes, against 0.92. Without silica, both were about twice as far off as predicting no change. Against internal photoemission, the conduction edges of insulators other than silica lay 0.5 eV too low on silicon, on average, and 0.5 eV too high on germanium. Barriers for holes were 0.7 eV too high on average, and Al₂O₃'s and HfO₂'s on silicon 0.9 to 2.3 eV too high. Nine of the alloy channels weren't compared, SiGe among them. The channel's gap, which the barrier for electrons subtracts, is unchecked, as are the density, the permittivity and the bonds.", "properties": {}}, "caveats": ["The potential feels no long-range field, and it sets where the ions near the interface end up, and so the interface's dipole. Melting eight pairs again in r²SCAN moved their mean barriers by up to 0.7 eV, and the standard errors leave that out.", "A stack has a gap if r²SCAN gives it over 0.3 eV at its one k-point. The others are averaged in, and the mean is unsound if they are the majority.", "By our own rule, a cell is partly crystallised if its cations' strongest Bragg peak is over half a perfect crystal's. Glassy ones have 0.15 to 0.4 of it, and some lie between.", "The hybrid's gaps of these glasses can miss those of real films by about 2 eV either way. Silica's is 9.9 eV against a measured 8.9 (Afanas'ev and Stesmans, 2000)."], "against_photoemission": "This very pair wasn't compared. In the check's AlLaO₃ on GaAs, the insulator's conduction edge over the channel's valence edge is 0.48 eV above one group's measured value, and the barrier for holes is 0.13 eV below what follows from that group's gap of the insulator. This design may miss by another amount.", "this_stack": {"electron_barrier_ev": 1.636, "hole_barrier_ev": 2.574, "r2scan_gap_at_one_k_point_ev": 1.874}, "mean_of_all_stacks": {"electron_barrier_ev": 2.08, "hole_barrier_ev": 2.129, "percent_with_a_gap": 100.0}, "partly_crystallised": false, "strongest_bragg_peak_of_the_cations": 0.258, "mean_atom_of_the_channel_faces": {"bonds_to_insulator_anions": 2.0, "bonds_to_insulator_cations": 0.0, "bonds_along_the_face": 0.0, "share_with_under_four_bonds": 0.0}, "largest_force_left_ev_angstrom": 0.074, "quench_ps": 13.8, "structure_from_learned_potential": {"lattice_angstrom": [[11.336, 0.0, 0.0], [0.0, 11.336, 0.0], [0.0, 0.0, 33.745]], "sites_fractional": [["Ga", 0.9785, 0.992, 0.4314], ["Ga", 0.2676, 0.2739, 0.4178], ["Ga", 0.9899, 0.4561, 0.4176], ["Ga", 0.2533, 0.7889, 0.423], ["Ga", 0.4863, 0.9807, 0.4191], ["Ga", 0.7526, 0.2817, 0.4224], ["Ga", 0.4759, 0.4961, 0.4177], ["Ga", 0.7697, 0.7662, 0.42], ["As", 0.1261, 0.3647, 0.373], ["As", 0.3822, 0.1286, 0.3799], ["As", 0.1184, 0.8952, 0.381], ["As", 0.3614, 0.6374, 0.3792], ["As", 0.6223, 0.3879, 0.3777], ["As", 0.8649, 0.1256, 0.3851], ["As", 0.6235, 0.8662, 0.3778], ["As", 0.8846, 0.6208, 0.3806], ["Ga", 0.9921, 0.2398, 0.3364], ["Ga", 0.2516, 0.005, 0.337], ["Ga", 0.0053, 0.7537, 0.3378], ["Ga", 0.2486, 0.5036, 0.3354], ["Ga", 0.5044, 0.2528, 0.3361], ["Ga", 0.7497, 0.0009, 0.3377], ["Ga", 0.4966, 0.7457, 0.3355], ["Ga", 0.7533, 0.5056, 0.336], ["As", 0.125, 0.125, 0.294], ["As", 0.375, 0.375, 0.294], ["As", 0.125, 0.625, 0.294], ["As", 0.375, 0.875, 0.294], ["As", 0.625, 0.125, 0.294], ["As", 0.875, 0.375, 0.294], ["As", 0.625, 0.625, 0.294], ["As", 0.875, 0.875, 0.294], ["Ga", 0.0, 0.0, 0.252], ["Ga", 0.25, 0.25, 0.252], ["Ga", 0.0, 0.5, 0.252], ["Ga", 0.25, 0.75, 0.252], ["Ga", 0.5, 0.0, 0.252], ["Ga", 0.75, 0.25, 0.252], ["Ga", 0.5, 0.5, 0.252], ["Ga", 0.75, 0.75, 0.252], ["As", 0.125, 0.375, 0.21], ["As", 0.375, 0.125, 0.21], ["As", 0.125, 0.875, 0.21], ["As", 0.375, 0.625, 0.21], ["As", 0.625, 0.375, 0.21], ["As", 0.875, 0.125, 0.21], ["As", 0.625, 0.875, 0.21], ["As", 0.875, 0.625, 0.21], ["Ga", 0.0, 0.25, 0.168], ["Ga", 0.25, 0.0, 0.168], ["Ga", 0.0, 0.75, 0.168], ["Ga", 0.25, 0.5, 0.168], ["Ga", 0.5, 0.25, 0.168], ["Ga", 0.75, 0.0, 0.168], ["Ga", 0.5, 0.75, 0.168], ["Ga", 0.75, 0.5, 0.168], ["As", 0.125, 0.125, 0.126], ["As", 0.375, 0.375, 0.126], ["As", 0.125, 0.625, 0.126], ["As", 0.375, 0.875, 0.126], ["As", 0.625, 0.125, 0.126], ["As", 0.875, 0.375, 0.126], ["As", 0.625, 0.625, 0.126], ["As", 0.875, 0.875, 0.126], ["Ga", 0.0033, 0.9984, 0.0837], ["Ga", 0.2531, 0.2477, 0.0821], ["Ga", 0.0054, 0.4942, 0.0811], ["Ga", 0.2483, 0.7532, 0.0849], ["Ga", 0.4988, 0.0034, 0.0848], ["Ga", 0.7512, 0.2494, 0.0838], ["Ga", 0.5073, 0.496, 0.0835], ["Ga", 0.7536, 0.745, 0.0832], ["As", 0.1236, 0.3549, 0.0362], ["As", 0.3986, 0.1405, 0.0389], ["As", 0.1394, 0.8895, 0.0398], ["As", 0.3752, 0.6236, 0.0459], ["As", 0.6419, 0.3789, 0.0376], ["As", 0.8689, 0.1149, 0.0422], ["As", 0.6136, 0.8672, 0.0451], ["As", 0.8863, 0.6291, 0.0379], ["Ga", 0.9644, 0.2402, 0.9935], ["Ga", 0.2884, 0.0072, 0.9983], ["Ga", 0.0435, 0.7365, 0.0009], ["Ga", 0.2515, 0.5041, 0.0049], ["Ga", 0.5536, 0.2371, 0.9913], ["Ga", 0.7267, 0.9938, 0.0042], ["Ga", 0.4665, 0.7698, 0.0036], ["Ga", 0.7914, 0.4794, 0.9947], ["O", 0.908, 0.0428, 0.7764], ["La", 0.1858, 0.0168, 0.6341], ["La", 0.7354, 0.3589, 0.7178], ["O", 0.0719, 0.482, 0.4642], ["La", 0.7732, 0.7511, 0.573], ["La", 0.1763, 0.6101, 0.9192], ["O", 0.0358, 0.0433, 0.4802], ["O", 0.1754, 0.7223, 0.4658], ["O", 0.2888, 0.9184, 0.6885], ["La", 0.9653, 0.3414, 0.8999], ["La", 0.3061, 0.2791, 0.9298], ["O", 0.288, 0.2215, 0.7007], ["O", 0.9651, 0.5794, 0.8935], ["O", 0.5789, 0.9909, 0.4634], ["O", 0.7781, 0.9105, 0.9603], ["O", 0.4858, 0.0328, 0.7164], ["O", 0.5683, 0.6207, 0.5508], ["O", 0.5035, 0.5688, 0.4663], ["O", 0.7287, 0.5511, 0.9507], ["La", 0.0782, 0.9745, 0.9261], ["La", 0.0955, 0.9629, 0.742], ["O", 0.5431, 0.0824, 0.806], ["La", 0.6675, 0.474, 0.501], ["La", 0.6382, 0.1268, 0.5095], ["O", 0.4529, 0.7951, 0.7215], ["O", 0.0481, 0.1735, 0.8598], ["O", 0.3082, 0.3837, 0.7724], ["O", 0.9737, 0.4422, 0.8303], ["La", 0.9092, 0.8866, 0.8233], ["O", 0.382, 0.6477, 0.6003], ["La", 0.2731, 0.7826, 0.8237], ["O", 0.6901, 0.901, 0.8113], ["O", 0.7823, 0.2506, 0.8742], ["O", 0.7667, 0.9027, 0.7073], ["La", 0.826, 0.0261, 0.6539], ["O", 0.9459, 0.1254, 0.6079], ["La", 0.3132, 0.4557, 0.8378], ["O", 0.652, 0.0976, 0.6128], ["O", 0.5195, 0.7098, 0.9568], ["O", 0.3252, 0.4789, 0.9559], ["La", 0.9623, 0.0074, 0.5505], ["O", 0.6594, 0.2812, 0.4675], ["Si", 0.3905, 0.9249, 0.7233], ["Si", 0.423, 0.6164, 0.5553], ["La", 0.2125, 0.0948, 0.8375], ["O", 0.1688, 0.9561, 0.5611], ["O", 0.2626, 0.5398, 0.7031], ["La", 0.0237, 0.2822, 0.4999], ["O", 0.0264, 0.7559, 0.7315], ["O", 0.1996, 0.219, 0.4627], ["O", 0.4366, 0.1125, 0.5321], ["O", 0.9101, 0.6704, 0.8218], ["O", 0.109, 0.9089, 0.8104], ["O", 0.8767, 0.3672, 0.4447], ["O", 0.6512, 0.1147, 0.975], ["La", 0.5363, 0.5312, 0.9262], ["La", 0.3805, 0.1856, 0.7584], ["O", 0.6412, 0.353, 0.5548], ["O", 0.4741, 0.8613, 0.835], ["La", 0.8055, 0.2739, 0.5913], ["O", 0.8488, 0.5733, 0.5325], ["O", 0.6, 0.0102, 0.8777], ["O", 0.1469, 0.1732, 0.7747], ["La", 0.9032, 0.5991, 0.7521], ["O", 0.3164, 0.9559, 0.7642], ["La", 0.45, 0.5136, 0.739], ["O", 0.6324, 0.8023, 0.6263], ["O", 0.5115, 0.5868, 0.6765], ["O", 0.3794, 0.0919, 0.6184], ["La", 0.1661, 0.3668, 0.7217], ["La", 0.8117, 0.7304, 0.9268], ["O", 0.4376, 0.3476, 0.6245], ["O", 0.1685, 0.7934, 0.6304], ["O", 0.1692, 0.4083, 0.8979], ["La", 0.5136, 0.1998, 0.6633], ["O", 0.5337, 0.4627, 0.8529], ["La", 0.5259, 0.9545, 0.5939], ["O", 0.0291, 0.9723, 0.6769], ["La", 0.6542, 0.7385, 0.6938], ["La", 0.2663, 0.5397, 0.4824], ["O", 0.8851, 0.8733, 0.6101], ["La", 0.9796, 0.7571, 0.662], ["La", 0.4498, 0.8449, 0.9097], ["O", 0.3747, 0.4848, 0.5432], ["O", 0.9534, 0.3921, 0.74], ["La", 0.9479, 0.2442, 0.7976], ["O", 0.1352, 0.6167, 0.8411], ["O", 0.9685, 0.1575, 0.9447], ["O", 0.3491, 0.2525, 0.8578], ["O", 0.1414, 0.613, 0.9867], ["O", 0.6417, 0.7037, 0.8863], ["O", 0.527, 0.3178, 0.7281], ["O", 0.2449, 0.9215, 0.8813], ["La", 0.9642, 0.6867, 0.4802], ["O", 0.959, 0.3923, 0.5628], ["O", 0.844, 0.1694, 0.5297], ["La", 0.2487, 0.0536, 0.4998], ["O", 0.6402, 0.8907, 0.5404], ["O", 0.6895, 0.3624, 0.6487], ["O", 0.3715, 0.8819, 0.9765], ["O", 0.8331, 0.631, 0.6903], ["O", 0.0857, 0.5746, 0.5365], ["O", 0.9001, 0.9307, 0.8879], ["La", 0.7049, 0.0481, 0.7529], ["La", 0.5674, 0.4907, 0.618], ["O", 0.8906, 0.858, 0.4423], ["O", 0.9559, 0.617, 0.6001], ["Si", 0.5758, 0.9642, 0.8325], ["O", 0.2315, 0.0912, 0.9547], ["O", 0.3981, 0.6181, 0.7993], ["O", 0.8949, 0.3728, 0.9706], ["O", 0.5055, 0.3032, 0.9437], ["O", 0.1776, 0.2064, 0.5413], ["O", 0.6681, 0.5835, 0.759], ["O", 0.7284, 0.6959, 0.4684], ["O", 0.3546, 0.3999, 0.4372], ["Si", 0.9951, 0.5771, 0.846], ["La", 0.5465, 0.7869, 0.4868], ["O", 0.3543, 0.6699, 0.8859], ["La", 0.161, 0.7524, 0.564], ["La", 0.5905, 0.6598, 0.8227], ["La", 0.3593, 0.2686, 0.5674], ["O", 0.7396, 0.2551, 0.7835], ["O", 0.3631, 0.7141, 0.5259], ["Si", 0.9647, 0.5351, 0.5605], ["La", 0.7685, 0.0766, 0.9161], ["La", 0.6145, 0.2718, 0.84], ["O", 0.0244, 0.7842, 0.9481], ["La", 0.3257, 0.6988, 0.6671], ["O", 0.3712, 0.8843, 0.446], ["O", 0.9651, 0.8034, 0.5342], ["O", 0.7307, 0.1665, 0.6983]]}, "structure_after_r2scan": {"lattice_angstrom": [[11.336, 0.0, 0.0], [0.0, 11.336, 0.0], [0.0, 0.0, 33.745]], "sites_fractional": [["Ga", 0.9759, 0.991, 0.4296], ["Ga", 0.2635, 0.2748, 0.4188], ["Ga", 0.9823, 0.4564, 0.4168], ["Ga", 0.252, 0.7843, 0.4217], ["Ga", 0.4814, 0.9787, 0.4192], ["Ga", 0.746, 0.2784, 0.4224], ["Ga", 0.4731, 0.4972, 0.4173], ["Ga", 0.7649, 0.7678, 0.4195], ["As", 0.1223, 0.3644, 0.3734], ["As", 0.3782, 0.1289, 0.3805], ["As", 0.1175, 0.8942, 0.3803], ["As", 0.3607, 0.6369, 0.3781], ["As", 0.619, 0.3874, 0.3776], ["As", 0.8615, 0.1254, 0.3845], ["As", 0.6201, 0.8684, 0.3774], ["As", 0.8794, 0.6212, 0.3801], ["Ga", 0.9906, 0.2388, 0.3364], ["Ga", 0.2509, 0.0044, 0.337], ["Ga", 0.0038, 0.7525, 0.338], ["Ga", 0.2467, 0.5015, 0.3356], ["Ga", 0.5022, 0.2514, 0.3364], ["Ga", 0.7486, 0.0001, 0.3375], ["Ga", 0.4964, 0.7455, 0.3352], ["Ga", 0.7513, 0.5039, 0.336], ["As", 0.125, 0.125, 0.294], ["As", 0.375, 0.375, 0.294], ["As", 0.125, 0.625, 0.294], ["As", 0.375, 0.875, 0.294], ["As", 0.625, 0.125, 0.294], ["As", 0.875, 0.375, 0.294], ["As", 0.625, 0.625, 0.294], ["As", 0.875, 0.875, 0.294], ["Ga", 0.0, 0.0, 0.252], ["Ga", 0.25, 0.25, 0.252], ["Ga", 0.0, 0.5, 0.252], ["Ga", 0.25, 0.75, 0.252], ["Ga", 0.5, 0.0, 0.252], ["Ga", 0.75, 0.25, 0.252], ["Ga", 0.5, 0.5, 0.252], ["Ga", 0.75, 0.75, 0.252], ["As", 0.125, 0.375, 0.21], ["As", 0.375, 0.125, 0.21], ["As", 0.125, 0.875, 0.21], ["As", 0.375, 0.625, 0.21], ["As", 0.625, 0.375, 0.21], ["As", 0.875, 0.125, 0.21], ["As", 0.625, 0.875, 0.21], ["As", 0.875, 0.625, 0.21], ["Ga", 0.0, 0.25, 0.168], ["Ga", 0.25, 0.0, 0.168], ["Ga", 0.0, 0.75, 0.168], ["Ga", 0.25, 0.5, 0.168], ["Ga", 0.5, 0.25, 0.168], ["Ga", 0.75, 0.0, 0.168], ["Ga", 0.5, 0.75, 0.168], ["Ga", 0.75, 0.5, 0.168], ["As", 0.125, 0.125, 0.126], ["As", 0.375, 0.375, 0.126], ["As", 0.125, 0.625, 0.126], ["As", 0.375, 0.875, 0.126], ["As", 0.625, 0.125, 0.126], ["As", 0.875, 0.375, 0.126], ["As", 0.625, 0.625, 0.126], ["As", 0.875, 0.875, 0.126], ["Ga", 0.0034, 0.9977, 0.0839], ["Ga", 0.2523, 0.2479, 0.0818], ["Ga", 0.0053, 0.4936, 0.081], ["Ga", 0.2488, 0.7521, 0.0847], ["Ga", 0.4986, 0.0031, 0.0847], ["Ga", 0.7509, 0.2488, 0.0839], ["Ga", 0.5074, 0.4955, 0.0836], ["Ga", 0.7536, 0.7444, 0.0833], ["As", 0.1206, 0.3532, 0.0362], ["As", 0.3961, 0.1389, 0.0393], ["As", 0.1362, 0.8864, 0.0402], ["As", 0.3759, 0.6226, 0.0458], ["As", 0.639, 0.3766, 0.0385], ["As", 0.8667, 0.1116, 0.0432], ["As", 0.6119, 0.8644, 0.0456], ["As", 0.8835, 0.6267, 0.0385], ["Ga", 0.9578, 0.2363, 0.994], ["Ga", 0.2818, 0.0054, 0.9994], ["Ga", 0.0392, 0.7331, 0.0012], ["Ga", 0.2499, 0.503, 0.0054], ["Ga", 0.5506, 0.2344, 0.992], ["Ga", 0.7247, 0.9914, 0.0049], ["Ga", 0.4654, 0.7699, 0.0031], ["Ga", 0.7868, 0.4769, 0.9956], ["O", 0.8944, 0.0337, 0.7773], ["La", 0.1819, 0.0062, 0.6357], ["La", 0.7252, 0.3514, 0.7176], ["O", 0.062, 0.4841, 0.4633], ["La", 0.7726, 0.749, 0.5712], ["La", 0.1668, 0.6028, 0.9197], ["O", 0.0314, 0.0466, 0.4777], ["O", 0.1713, 0.716, 0.4631], ["O", 0.2924, 0.9029, 0.6846], ["La", 0.9569, 0.334, 0.9009], ["La", 0.3012, 0.2736, 0.9309], ["O", 0.2592, 0.1989, 0.7009], ["O", 0.9553, 0.5716, 0.8948], ["O", 0.5725, 0.9891, 0.4637], ["O", 0.7749, 0.9064, 0.9615], ["O", 0.4798, 0.0209, 0.7157], ["O", 0.5608, 0.6197, 0.5495], ["O", 0.5028, 0.5678, 0.4657], ["O", 0.7204, 0.5466, 0.9522], ["La", 0.0682, 0.9692, 0.9266], ["La", 0.0807, 0.9622, 0.7435], ["O", 0.5275, 0.0732, 0.8064], ["La", 0.6641, 0.4712, 0.5006], ["La", 0.6284, 0.1211, 0.5108], ["O", 0.4467, 0.7821, 0.7224], ["O", 0.0396, 0.1673, 0.8619], ["O", 0.2968, 0.3688, 0.7725], ["O", 0.964, 0.4337, 0.8316], ["La", 0.8968, 0.876, 0.8233], ["O", 0.3753, 0.6511, 0.5991], ["La", 0.2605, 0.7731, 0.8235], ["O", 0.6774, 0.8935, 0.8116], ["O", 0.7746, 0.2398, 0.8732], ["O", 0.7543, 0.8938, 0.7076], ["La", 0.8164, 0.0165, 0.6539], ["O", 0.9391, 0.1235, 0.6102], ["La", 0.3018, 0.4453, 0.8377], ["O", 0.6428, 0.0884, 0.6128], ["O", 0.5171, 0.7118, 0.956], ["O", 0.3216, 0.4766, 0.9563], ["La", 0.9661, 0.0088, 0.5523], ["O", 0.656, 0.2755, 0.468], ["Si", 0.3847, 0.912, 0.722], ["Si", 0.4156, 0.6137, 0.5543], ["La", 0.2017, 0.0898, 0.8384], ["O", 0.1711, 0.9468, 0.5626], ["O", 0.2497, 0.5265, 0.7033], ["La", 0.0122, 0.274, 0.498], ["O", 0.0079, 0.7504, 0.7341], ["O", 0.2003, 0.228, 0.4657], ["O", 0.4217, 0.1193, 0.5301], ["O", 0.8969, 0.6604, 0.8232], ["O", 0.0984, 0.9011, 0.8116], ["O", 0.8705, 0.3648, 0.4435], ["O", 0.6486, 0.1125, 0.9762], ["La", 0.5287, 0.529, 0.9261], ["La", 0.3674, 0.1713, 0.756], ["O", 0.6433, 0.3608, 0.5562], ["O", 0.4612, 0.8525, 0.835], ["La", 0.8024, 0.2704, 0.5917], ["O", 0.8448, 0.5706, 0.5301], ["O", 0.5866, 0.0008, 0.8782], ["O", 0.1301, 0.1642, 0.7767], ["La", 0.892, 0.5911, 0.7533], ["O", 0.3039, 0.9451, 0.7612], ["La", 0.4349, 0.5008, 0.7384], ["O", 0.633, 0.7945, 0.6267], ["O", 0.502, 0.5754, 0.6759], ["O", 0.3699, 0.0853, 0.6179], ["La", 0.149, 0.3535, 0.722], ["La", 0.8014, 0.7247, 0.9268], ["O", 0.4281, 0.3379, 0.6236], ["O", 0.1566, 0.7773, 0.6321], ["O", 0.16, 0.4003, 0.8998], ["La", 0.5112, 0.191, 0.6613], ["O", 0.5201, 0.4534, 0.8531], ["La", 0.519, 0.939, 0.5958], ["O", 0.0208, 0.9634, 0.6782], ["La", 0.6456, 0.7253, 0.6948], ["La", 0.257, 0.5341, 0.4822], ["O", 0.8847, 0.869, 0.6095], ["La", 0.9694, 0.7503, 0.6636], ["La", 0.4328, 0.8431, 0.9096], ["O", 0.3674, 0.4803, 0.5442], ["O", 0.9405, 0.3799, 0.7413], ["La", 0.9313, 0.2358, 0.7996], ["O", 0.1235, 0.6088, 0.8417], ["O", 0.9569, 0.1524, 0.9457], ["O", 0.3407, 0.2455, 0.8598], ["O", 0.1393, 0.6113, 0.988], ["O", 0.6377, 0.6883, 0.8854], ["O", 0.5133, 0.3056, 0.7265], ["O", 0.2352, 0.9152, 0.8832], ["La", 0.9624, 0.6875, 0.4791], ["O", 0.9534, 0.3877, 0.561], ["O", 0.8371, 0.1624, 0.5306], ["La", 0.2432, 0.0497, 0.4986], ["O", 0.6302, 0.8894, 0.541], ["O", 0.6816, 0.3543, 0.6478], ["O", 0.3685, 0.8823, 0.9778], ["O", 0.8251, 0.6186, 0.6908], ["O", 0.0812, 0.57, 0.5357], ["O", 0.8886, 0.9232, 0.8878], ["La", 0.6918, 0.0397, 0.7527], ["La", 0.5585, 0.4811, 0.6157], ["O", 0.8891, 0.8571, 0.4397], ["O", 0.9463, 0.61, 0.5986], ["Si", 0.5624, 0.9558, 0.8327], ["O", 0.2229, 0.088, 0.9561], ["O", 0.3839, 0.6073, 0.7991], ["O", 0.8893, 0.3696, 0.9721], ["O", 0.5009, 0.3006, 0.9449], ["O", 0.1533, 0.1883, 0.5422], ["O", 0.6592, 0.5769, 0.7592], ["O", 0.7244, 0.6999, 0.468], ["O", 0.3516, 0.4017, 0.4361], ["Si", 0.9838, 0.5687, 0.8472], ["La", 0.5406, 0.7823, 0.4867], ["O", 0.3431, 0.6654, 0.8864], ["La", 0.1542, 0.7451, 0.5655], ["La", 0.5785, 0.6509, 0.8223], ["La", 0.336, 0.2591, 0.5692], ["O", 0.7243, 0.2468, 0.7837], ["O", 0.3534, 0.7074, 0.524], ["Si", 0.9584, 0.5304, 0.5586], ["La", 0.7591, 0.0686, 0.916], ["La", 0.6013, 0.2626, 0.8406], ["O", 0.019, 0.7782, 0.9484], ["La", 0.3175, 0.685, 0.6667], ["O", 0.3671, 0.8815, 0.4452], ["O", 0.9616, 0.8042, 0.5333], ["O", 0.7236, 0.1586, 0.6982]]}, "definitions": "The barrier for holes is the channel's valence edge less the insulator's, and that for electrons is the insulator's conduction edge less the channel's. By our own rule, the glass's valence edge passes over one filled level for every 20 anions, which in oxides usually puts it 0.2 to 0.7 eV under the highest, and with nitrogen can put it further. Its conduction edge passes over up to as many empty levels that are spread over fewer than ten atoms.", "run_times": ["r²SCAN and HSE06 on the channel's crystal in our DFT code (8 atoms): 46 s on 16 vCPUs (Intel Xeon).", "melt, quench and vibrations of the glass with PET-MAD, 6 runs (97 atoms): 786 to 857 s each on 4 vCPUs (Intel Xeon).", "r²SCAN relaxation of the glass in our DFT code, 6 runs (97 atoms): 129 to 767 s each on 16 vCPUs (AMD EPYC, Intel Xeon).", "levels of the glass in our DFT code, once with HSE06 and twice with dielectric-dependent PBE0, 6 runs (97 atoms): 252 to 488 s each on 16 vCPUs (AMD EPYC, Intel Xeon).", "melt and quench of the insulator on the channel with PET-MAD, 10 runs (220 atoms): 1,036 to 1,481 s each on 16 vCPUs (AMD EPYC).", "r²SCAN relaxation of the stack in our DFT code, 10 runs (220 atoms): 282 to 571 s each on 16 vCPUs (AMD EPYC, Intel Xeon)."]}